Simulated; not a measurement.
{"formula": "ErCr6Ge6", "space_group": "Amm2", "property": "relaxed structure and formation energy", "method": {"name": "r²SCAN", "program": "our DFT code", "known_error": "On magnetic metals in our tests, it missed measured formation enthalpies by 0.08 eV per atom and volumes by 2% on average. Its competing phases and elements may have used one too. Put on one zero, their energies agreed within 0.13 meV per atom in nine of ten, but about one magnetic run in fifty ended in another state."}, "notes": ["A learned potential took the relaxation's first steps, and DFT finished it. No distortion of lower symmetry was looked for, except any that an order of spins or orbitals brings, so the crystal may be unstable against one.", "The hull is built from a list of measured and predicted phases of these elements, in the same method. Most of those were relaxed by a learned potential and then loosely by DFT, which in a few left the potential's cell as it was.", "The states at the Fermi level are averaged over about 0.1 eV.", "A label such as Cr1 counts that element's sites, in the structure's order.", "Er is calculated as trivalent, with its 4f electrons held in the core, so their moment and levels are left out. Its PAW file is pslibrary's, regenerated with an added f projector that was set by agreement with VASP.", "Holding 4f in the core leaves false steps in formation energy from one lanthanide to the next. The energy above the hull mostly cancels these steps. r²SCAN puts the magnetic metals Cr, Fe and Co too low in energy beside many of their compounds, so one that has been made can seem unstable, most of all where that element is among its competing phases. In our tests, the formation energies of CoSb, Co₂P, Zr₂Co, HfCo₂, FeGe, FeSi and Cr₃Si lay about 0.1 to 0.2 eV per atom above measured ones, but those of Pt's alloys with Cr or Fe (CrPt₃, FePt, FePt₃ and Fe₃Pt) lay about as far below. A frozen 4f shell overstates the lanthanides' contraction. In our r²SCAN tests against measured cells, insulators' volumes were typically 2% too large with Pr or Nd and 1 to 2% too small with Dy to Tm, against 0.5% too large with Y, La or Lu.", "r²SCAN can give a metal moments that are too large, or that the real one lacks, and can choose the wrong order.", "r²SCAN's large moments on Cr made several metals' volumes over 5% too large in our tests."], "caution": "Some of these results are doubtful; see the notes after them.", "values": {"formation_energy_eV_per_atom": -0.193, "energy_above_hull_meV_per_atom": 6, "band_gap_eV": 0.0, "states_at_fermi_level_per_eV_per_atom": 0.31, "unenhanced_sommerfeld_coefficient_mJ_per_K2_per_mol_of_atoms": 0.73, "density_g_per_cm3": 7.47, "volume_Å3_per_atom": 15.64, "magnetic_order_without_4f_moments": "antiferromagnetic", "kind_of_order_is_decided_in_this_method": true, "net_moment_without_4f_moments_μB_per_formula_unit": 0.0, "dimensions_of_bonding": 3, "is_polar": true, "nearest_neighbours_Å": {"Ge–Ge": 2.54, "Cr–Cr": 2.55, "Cr–Ge": 2.56, "Er–Ge": 2.87}, "neighbours": {"Er": "8 Ge at 2.87 to 3.16 Å and 12 Cr at 3.27 to 3.45 Å", "Cr1": "4 Cr (2 at 2.55 and 2 at 2.82 Å), 6 Ge at 2.57 to 2.75 Å and 1 Er at 3.27 Å", "Cr2": "4 Cr (1 at 2.55, 2 at 2.64 and 1 at 2.82 Å), 6 Ge at 2.56 to 2.83 Å and 2 Er at 3.37 and 3.41 Å [distorted icosahedron]", "Ge1": "1 Ge at 2.54 Å, 6 Cr at 2.74 to 2.83 Å and 1 Er at 2.87 Å", "Ge2": "6 Cr (2 at 2.56, 2 at 2.58 and 2 at 2.62 Å), 3 Er (1 at 3.00, 1 at 3.07 and 1 at 3.16 Å) and 3 Ge (1 at 3.02 and 2 at 3.10 Å)", "Ge3": "6 Cr (4 at 2.57 and 2 at 2.59 Å) and 5 Ge (1 at 3.07, 2 at 3.08 and 2 at 3.16 Å)"}, "lowest_mixture_of_other_formulas": [{"formula": "Cr5Ge3", "space_group": "I4/mcm", "share_of_atoms": 0.492, "formation_energy_eV_per_atom": -0.012, "structure_is_from": "the Materials Project"}, {"formula": "ErCr2Ge2", "space_group": "I4/mmm", "share_of_atoms": 0.385, "formation_energy_eV_per_atom": -0.502, "structure_is_by_analogy": true}, {"formula": "Ge", "share_of_atoms": 0.123}], "energy_above_that_mixture_meV_per_atom": 6}, "structure": {"cell": {"a": 8.273, "b": 9.334, "c": 5.265}, "sites": [["Er", "2a", 0, 0, 0], ["Cr", "4c", 0.2526, 0, 0.4786], ["Cr", "8f", 0.2503, 0.2437, 0.2609], ["Ge", "4c", 0.3462, 0, 0.9788], ["Ge", "4d", 0, 0.1618, 0.5073], ["Ge", "4e", 0.5, 0.1646, 0.5134]], "relaxed_in": "r²SCAN", "before_relaxation": {"source": "a calculated one from the Materials Project", "space_group": "P6/mmm", "cell": {"a": 5.101, "c": 8.306}, "sites": [["Er", "1a", 0, 0, 0], ["Cr", "6i", 0.5, 0, 0.2503], ["Ge", "2c", "1/3", "2/3", 0], ["Ge", "2d", "1/3", "2/3", 0.5], ["Ge", "2e", 0, 0, 0.3454]]}}, "notes_on_the_results": {"notes": ["The crystal's relaxation began in space group P6/mmm with 13 atoms in the primitive cell, and didn't keep that symmetry.", "The formation energy is relative to hcp Er (taken without spin, though weak 5d moments would lower it by about 20 meV per atom), antiferromagnetic bcc Cr and diamond Ge.", "No other structure of this formula was found to lie lower.", "A non-collinear magnetic order, of which none was calculated, is likely to be lower."]}, "run_times": {"relaxation_and_ground_state": ["The learned potential PET-OMat, first guess at the structure, which DFT may not use (13 atoms): 7 s on 4 vCPUs (AMD EPYC).", "Our DFT code, r²SCAN single point, 14 runs (13 atoms): from 9 s (320 k-points, light settings) to 60 s (320 k-points, spin-polarised, light settings) on 4 vCPUs (AMD EPYC), summing to 6.2 min.", "Our DFT code, r²SCAN single point, 24 runs: from 10 s (13 atoms, 8×8×8 k-mesh, spin-polarised, light settings) to 85 s (26 atoms, 256 k-points, spin-polarised, light settings) on 16 vCPUs (AMD EPYC), summing to 15 min.", "Our DFT code, r²SCAN relaxation, 14 runs: from 11 s (13 atoms, 320 k-points, 5 steps) to 2.5 min (26 atoms, 120 k-points, spin-polarised, 9 steps) on 16 vCPUs (AMD EPYC), summing to 12 min.", "Our DFT code, r²SCAN single point, 2 runs (spin-polarised, light settings): 53 s (26 atoms, 160 k-points) and 80 s (13 atoms, 320 k-points) on 16 vCPUs (AMD EPYC).", "Our DFT code, r²SCAN single point with band energies (26 atoms, 224 k-points, bands at 135 k-points, spin-polarised): 3.1 min on 16 vCPUs (AMD EPYC).", "Together these used 9.1 vCPU-hours."]}}